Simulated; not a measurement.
{"formula": "CrRh12Ir3", "space_group": "P4/mmm", "property": "Bader charges", "method": {"name": "r²SCAN, with Bader's analysis of the density", "program": "our DFT code", "known_error": "In our tests on over 100 crystals, our DFT code's and VASP's mean charges of an element differed by 0.01 e in the median, and by about 0.3 e at most, in perchlorates, where our DFT code's match a calculation with all the electrons."}, "notes": ["Sites are numbered by element in the order of the structure's list, and are given only where an element's atoms differ by 0.05 e or more.", "A Bader charge is not an oxidation state: in a salt it's usually smaller, and in an alloy it also counts how the atoms share the space.", "Our own script averages the atoms' charges, and gives any maximum of the density on a bond between two like atoms of a non-metal or metalloid to those atoms.", "Electrons between the atoms, as in an electride, count as an atom's unless the density has a maximum there.", "The values leave out spin–orbit coupling.", "The remaining notes are on the crystal's structure and ground state.", "r²SCAN puts the magnetic metals Cr, Fe and Co too low in energy beside many of their compounds, so one that has been made can seem unstable, most of all where that element is among its competing phases.", "r²SCAN can give a metal moments that are too large, or that the real one lacks, and can choose the wrong order."], "caution": "The crystal's structure or ground state is in some doubt; see the notes after the results.", "values": {"mean_charges_e": {"Cr": 1.01, "Rh": -0.04, "Ir": -0.18}, "charges_of_unlike_sites_e": {"Rh1": -0.31, "Rh2": 0.06, "Rh3": 0.05, "Rh4": -0.15, "Rh5": 0.06}, "mean_basin_volumes_Å3": {"Cr": 9.7, "Rh": 13.7, "Ir": 15.3}}, "structure": {"cell": {"a": 3.803, "c": 15.234}, "sites": [["Cr", "1a", 0, 0, 0], ["Rh", "1c", 0.5, 0.5, 0], ["Rh", "1d", 0.5, 0.5, 0.5], ["Rh", "2h", 0.5, 0.5, 0.2492], ["Rh", "4i", 0, 0.5, 0.1242], ["Rh", "4i", 0, 0.5, 0.3745], ["Ir", "1b", 0, 0, 0.5], ["Ir", "2g", 0, 0, 0.2501]], "relaxed_in": "r²SCAN", "starting_structure": "a calculated one from the Alexandria database"}, "ground_state": {"method": "r²SCAN", "program": "our DFT code", "energy_above_hull_meV_per_atom": 21, "magnetic_order": "ferromagnetic", "kind_of_order_is_decided_in_this_method": false}, "notes_on_the_results": {"notes": ["The remaining notes are on the crystal's structure and ground state.", "The magnetic order is undecided, since the lowest states are too close to rank with confidence."]}, "run_times": {"this_property": ["Our DFT code, r²SCAN single point with Bader charges (16 atoms, 1,296 k-points, spin-polarised): 86 s on 16 vCPUs (Intel Xeon)."]}}